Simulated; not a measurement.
{"formula": "K2Y4Cu4Se9", "space_group": "C2/m", "property": "Bader charges", "method": {"name": "r²SCAN, with Bader's analysis of the density", "program": "our DFT code", "known_error": "In our tests on over 100 crystals, our DFT code's and VASP's mean charges of an element differed by 0.01 e in the median, and by about 0.3 e at most, in perchlorates, where our DFT code's match a calculation with all the electrons."}, "notes": ["Sites are numbered by element in the order of the structure's list, and are given only where an element's atoms differ by 0.05 e or more.", "A Bader charge is not an oxidation state: in a salt it's usually smaller, and in an alloy it also counts how the atoms share the space.", "Our own script averages the atoms' charges, and gives any maximum of the density on a bond between two like atoms of a non-metal or metalloid to those atoms.", "The remaining notes are on the crystal's structure and ground state.", "r²SCAN puts Cu's and Ag's filled d levels too high, so such a compound's gap is typically 0.6 to 1.1 eV too narrow, and can close."], "structure": {"cell": {"a": 14.247, "b": 4.1, "c": 16.479, "beta": 109.28}, "sites": [["K", "4i", 0.0321, 0, 0.7679], ["Y", "4i", 0.2333, 0, 0.6041], ["Y", "4i", 0.3449, 0, 0.9445], ["Cu", "4i", 0.2405, 0, 0.2285], ["Cu", "4i", 0.4274, 0, 0.5295], ["Se", "2a", 0, 0, 0], ["Se", "4i", 0.1348, 0, 0.4238], ["Se", "4i", 0.3018, 0, 0.105], ["Se", "4i", 0.3548, 0, 0.7777], ["Se", "4i", 0.392, 0, 0.3704]], "relaxed_in": "r²SCAN", "starting_structure": "a calculated one from the Materials Project"}, "values": {"mean_charges_e": {"K": 0.82, "Y": 1.94, "Cu": 0.34, "Se": -1.2}, "charges_of_unlike_sites_e": {"Se1": -1.39, "Se2": -1.18, "Se3": -1.28, "Se4": -1.13, "Se5": -1.11}, "mean_basin_volumes_Å3": {"K": 20.7, "Y": 15.0, "Cu": 14.8, "Se": 32.6}}, "ground_state": {"method": "r²SCAN", "program": "our DFT code", "energy_above_hull_meV_per_atom": 6, "magnetic_order": "none"}, "run_times": {"this_property": ["Our DFT code, r²SCAN single point with Bader charges (19 atoms, 108 k-points): 33 s on 16 vCPUs (AMD EPYC)."]}}